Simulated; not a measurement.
{"formula": "CdV2(P2O7)2", "space_group": "P-1", "property": "orbital make-up of the electronic states", "method": {"name": "r²SCAN+U (U = 1 eV on V), with Löwdin's projections of the states", "program": "our DFT code", "known_error": "In our tests on eleven compounds of Cr to Ni, VASP's U, which acts on other orbitals than our DFT code's, gave the d states 1 to 9 points more of the valence edge, in one made the lowest empty state another band's, and moved the d states' centre up by up to 0.4 eV and the anion's p down by up to 0.6 in the five where those were compared, while another choice of orbitals often changes a share by 10 to 60% of itself."}, "notes": ["Our DFT code projects the states on free atoms' orbitals, made orthogonal by Löwdin's method, and our own script averages over energy, so counts and shares are approximate.", "A shell's centre is the mean energy of the middle 80% of its filled states, over all its element's atoms, and its marks are the means around their 10% and 90% points. Its count includes its share of the bonds, so a formally empty shell has one too.", "What a shell has below the lowest energy that is counted, as in the 2s bands of N, O and F, is left out, so its count can be short.", "In our tests against measurement (in arXiv:1505.05245 and arXiv:2007.11150), r²SCAN put the d states of Zn and Cd 1.6 to 3.2 eV too high.", "Energies are from the valence-band top, and states are counted down to −12 eV, or −17 for Cd 4d. A shell may have gaps between its marks, so its centre is a mean and needn't be a level. Weight in a distant band can pull a mark far out, and the centre too.", "The U lowers the filled states of the shell that it acts on and raises the empty ones, so these figures depend on its size.", "The shares of the highest filled and the lowest empty state are means over any states that are degenerate with them. Those within 0.3 eV can differ, since a flatter band nearby can outweigh that state.", "The rest of the states lies in shells that aren't named, such as most elements' outer s, or in no orbital, as between the atoms. Most metals' empty p shells aren't projected on, so their neighbours' counts and shares take in part of that weight.", "The remaining notes are on the crystal's structure and ground state.", "In our tests on oxides, the gap in r²SCAN with a U missed measured ones by 0.5 eV on average, and was about as often too wide as too narrow.", "r²SCAN+U can choose the wrong magnetic order, or give one to a crystal that really has none."], "caution": "The crystal's structure or ground state is in some doubt; see the notes after the results.", "structure": {"cell": {"a": 4.794, "b": 7.005, "c": 7.794, "alpha": 89.22, "beta": 87.81, "gamma": 73.06}, "sites": [["Cd", "1a", 0, 0, 0], ["V", "1b", 0, 0, 0.5], ["V", "1e", 0.5, 0.5, 0], ["P", "2i", 0.0323, 0.3847, 0.248], ["P", "2i", 0.3864, 0.2088, 0.7211], ["O", "2i", 0.076, 0.2224, 0.3786], ["O", "2i", 0.105, 0.6681, 0.9149], ["O", "2i", 0.1805, 0.0764, 0.7321], ["O", "2i", 0.1991, 0.4284, 0.6691], ["O", "2i", 0.3093, 0.4405, 0.2082], ["O", "2i", 0.3876, 0.8437, 0.4215], ["O", "2i", 0.492, 0.7768, 0.1011]], "relaxed_in": "r²SCAN+U (U = 1 eV on V)", "starting_structure": "a measured one from the Crystallography Open Database"}, "values": {"filled_shells": {"Cd 4d": {"electrons_per_atom": 10.0, "centre_eV": -8.3, "lower_mark_eV": -8.9, "upper_mark_eV": -6.9}, "V 3d": {"electrons_per_atom": 3.0, "centre_eV": -2.41, "lower_mark_eV": -7.2, "upper_mark_eV": -0.2}, "P 3p": {"electrons_per_atom": 1.0, "centre_eV": -7.0, "lower_mark_eV": -9.9, "upper_mark_eV": -4.0}, "O 2p": {"electrons_per_atom": 5.0, "centre_eV": -4.73, "lower_mark_eV": -8.2, "upper_mark_eV": -2.4}}, "shares_within_0.3_eV_of_the_valence_band_top_percent": {"V 3d": 74, "O 2p": 23, "P 3p": 1, "the rest": 2}, "shares_within_0.3_eV_of_the_conduction_band_bottom_percent": {"V 3d": 84, "O 2p": 12, "P 3p": 2, "the rest": 2}, "shares_of_the_highest_filled_state_percent": {"V 3d": 67, "O 2p": 31, "the rest": 2}, "shares_of_the_lowest_empty_state_percent": {"V 3d": 85, "O 2p": 11, "P 3p": 2, "the rest": 2}, "other_spins_edge_below_the_valence_band_top_eV": 1.98, "other_spins_edge_above_the_conduction_band_bottom_eV": 1.06, "top_and_bottom_have_opposite_spins": false}, "ground_state": {"method": "r²SCAN+U", "program": "our DFT code", "energy_above_hull_meV_per_atom": 0, "magnetic_order": "ferromagnetic", "kind_of_order_is_decided_in_this_method": false}, "notes_on_the_results": {"notes": ["The remaining notes are on the crystal's structure and ground state.", "The magnetic order is undecided, since the lowest states are too close to rank with confidence.", "The gap depends on the order: in r²SCAN+U and on the same k-points, another state, with opposed spins and no net moment, has a gap that is 0.17 eV wider.", "The electrons with a U may settle in several states, and this is the lowest that a search found in this cell."]}, "run_times": {"this_property": ["Our DFT code, r²SCAN+U single point with density of states (21 atoms, 96 k-points, 756-point k-mesh for the density of states, spin-polarised): 2.1 min on 16 vCPUs (AMD EPYC)."]}}